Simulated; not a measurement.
{"formula": "C18H12BrN5O", "space_group": "P-1", "property": "effective masses", "method": {"name": "r²SCAN+rVV10 without spin–orbit coupling or phonons, as the bare bands' conductivity masses, averaged over each edge's carriers at 300 K", "program": "The DFT code and BoltzTraP2 26.3.1"}, "notes": ["A carrier's mass is the harmonic mean over directions.", "The distance to the next band is the least at one k-point, among the states within 0.1 eV of the edge.", "A density-of-states mass gives the effective density of states at 300 K, and can lie under the conductivity mass where a band isn't parabolic.", "Values are capped at 50 mₑ. A heavier mass is only rough, and the interpolation's noise can make it far too light.", "Coordinates of k are in the reciprocal axes of the conventional cell.", "The remaining notes are on the crystal's structure and ground state.", "In a crystal of molecules, the gap in r²SCAN+rVV10 was typically 35 to 45% narrower than by G₀W₀ in our tests."], "caution": "Some of these results are doubtful; see the notes after them.", "values": {"electron_mass_mₑ": 10, "electron_masses_by_direction_mₑ": {"at 8° from b": 6.3, "at 2° from the normal to the ab plane": 12, "at 9° from the normal to the bc plane": 21}, "electron_density_of_states_mass_mₑ": 8.2, "effective_density_of_conduction_states_at_300_K_per_cm3": 5.9e+20, "conduction_bottom_at": "Γ", "distance_to_the_next_conduction_band_eV": 0.01, "hole_mass_mₑ": 26, "hole_masses_by_direction_mₑ": {"at 14° from [110]": 16, "at 22° from the normal to the bc plane": 20, "normal to the ab plane": "over 50"}, "hole_density_of_states_mass_mₑ": 9.7, "effective_density_of_valence_states_at_300_K_per_cm3": 7.6e+20, "valence_top_at": "zone-boundary point k = (0, 0.5, 0)", "distance_to_the_next_valence_band_eV": 0.03}, "structure": {"cell": {"a": 6.706, "b": 7.824, "c": 15.128, "alpha": 87.2, "beta": 84.18, "gamma": 77.11}, "sites": [["C", "2i", 0.0344, 0.4647, 0.2014], ["C", "2i", 0.0506, 0.693, 0.7728], ["C", "2i", 0.0824, 0.1406, 0.1806], ["C", "2i", 0.1611, 0.1793, 0.0862], ["C", "2i", 0.1794, 0.9814, 0.3241], ["C", "2i", 0.1986, 0.3437, 0.0596], ["C", "2i", 0.2109, 0.0486, 0.0233], ["C", "2i", 0.2583, 0.0558, 0.2363], ["C", "2i", 0.2639, 0.6652, 0.7928], ["C", "2i", 0.2534, 0.8343, 0.4688], ["C", "2i", 0.284, 0.3792, 0.9752], ["C", "2i", 0.293, 0.0821, 0.9378], ["C", "2i", 0.3306, 0.2468, 0.9139], ["C", "2i", 0.3231, 0.233, 0.5774], ["C", "2i", 0.3297, 0.8882, 0.385], ["C", "2i", 0.3854, 0.7498, 0.5294], ["C", "2i", 0.4042, 0.2828, 0.4946], ["C", "2i", 0.4578, 0.146, 0.6372], ["H", "2i", -0.0141, 0.0456, 0.1796], ["H", "2i", 0.0509, 0.7146, 0.7009], ["H", "2i", 0.089, 0.8604, 0.486], ["H", "2i", 0.1872, 0.9186, 0.0421], ["H", "2i", 0.1593, 0.2585, 0.5955], ["H", "2i", 0.314, 0.5078, 0.9588], ["H", "2i", 0.3319, -0.0227, 0.8905], ["H", "2i", 0.3529, 0.1484, 0.2481], ["H", "2i", 0.3272, 0.7098, 0.5946], ["H", "2i", 0.3584, 0.9484, 0.1991], ["H", "2i", 0.3971, 0.2741, 0.8478], ["H", "2i", 0.3927, 0.1045, 0.701], ["O", "2i", -0.0053, 1.0002, 0.3443], ["N", "2i", 0.0176, 0.6104, 0.2442], ["N", "2i", 0.1212, 0.71, 0.1898], ["N", "2i", 0.1445, 0.4755, 0.1231], ["N", "2i", 0.1982, 0.6311, 0.1168], ["N", "2i", 0.432, 0.6491, 0.8087], ["Br", "2i", 0.2259, 0.4005, 0.4105]], "relaxed_in": "r²SCAN+rVV10", "starting_structure": "a measured one from the Crystallography Open Database"}, "ground_state": {"method": "r²SCAN+rVV10", "program": "dft", "energy_above_hull_meV_per_atom": 323, "magnetic_order": "none"}, "notes_on_the_results": {"notes": ["Holes, whose edge lies at the zone-boundary point k = (0, 0.5, 0): 15.8 mₑ at 14° from [110], 19.8 at 22° from the normal to the bc plane and 370 normal to the ab plane, with a harmonic mean of 25.7. Their density-of-states mass, with all bands and valleys, is 9.74 mₑ. At the edge's own wavevector, the next band lies 0.13 eV lower. Among the states within 0.1 eV of the edge, that vertical distance falls to about 0.03 eV.", "HSE06 puts the valence top at zone-boundary point k = (0, 0.5, 0.5), so the holes' masses may differ from these."], "on_the_method": {"known_error": "We have no test on crystals of molecules or on bands as narrow as its electrons' and holes', whose masses depend strongly on the functional, and whose real carriers often hop as small polarons."}}, "run_times": {"this_property": ["r²SCAN+rVV10 single point with band energies, 5 runs (74 atoms, 18 k-points): from 41 s (bands at 38 k-points) to 4.0 min (bands at 320 k-points) on 16 vCPUs (Intel Xeon), summing to 11 min.", "BoltzTraP2, band interpolation and Boltzmann transport (74 atoms, 10 bands, 455 irreducible k-points): 5 s on 4 vCPUs (AMD EPYC).", "Together these used 3.0 vCPU-hours."]}}